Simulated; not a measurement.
{"material": "amorphous SiO₂/largely crystalline HfO₂ with an oxide layer of 75% Pm and 25% Mg", "family": "dipole layers between amorphous silica and largely crystalline hafnia", "design": {"dopant": "Pm", "codopant": "Mg", "share": 25}, "added_cations_1e14_per_cm2": {"Mg": 1.81, "Pm": 5.44}, "method": "Learned potentials made this structure. NEP89 quenched the two films, and PET-MAD relaxed them, and then, with every mass set to 25 u, melted the middle of the stack at 5000 K, held it at 3200 K for 4.5 ps, cooled it to 1400 K in 9 ps and then to 100 K, and relaxed it. r²SCAN in our DFT code at 500 eV (PAW, Γ point, dipole correction) then relaxed it for up to 12 steps, towards 0.12 eV/Å. Atoms tagged 0 stayed where the potentials put them, and those tagged 2 moved as one body. The undoped stacks' and crystalline oxides' values were calculated beforehand in our DFT code, with the same PAW files. A threshold shift is the vacuum step of a blank, which is the same stack with a layer of HfO₂, less this stack's. The learned potential is poor for open 4f shells, so it melted La in place of Pm, and only the DFT relaxation tells the two apart. There Pm is trivalent, with its 4f electrons held in the core, so their levels are left out of the gap.", "check_against_measurements": "This method missed its check: for six elements, differences between mean shifts were 0.32 V off, where 0.25 was allowed and predicting no change gives 0.44. That supports a large change's direction, and not its size. The other quantities are unchecked. No measured shift was compared for Pm.", "limits": "There is no silicon channel, gate metal or fixed charge, and the layer was put at the interface by hand. The potentials have no explicit long-range electrostatics. PET-MAD's energies favour large dipoles more than r²SCAN's do, so it probably exaggerates differences between layers. The slab's free faces can set its gap. The melt's height is fixed by an assumed volume for each oxide, which the added thickness mostly repeats.", "note": "This is one small glass. Its step scatters from glass to glass by 0.6 to 1.2 V, depending on the layer, so only the mean of many is a prediction. A state's shares are as our DFT code divides it among the atoms, and another division would give other shares.", "caution": "Some of these results are doubtful; see the notes after them.", "zero_of_the_shifts": "The blank only adds HfO₂ to HfO₂, which should shift nothing, yet its vacuum step lies 0.26 ± 0.05 V from that of the stack with no layer, for an unknown cause. So the zero of these shifts is unsure by about that much, and those from the blank were mostly more negative than the measured ones.", "threshold_shift_of_all_cells_V": {"mean": -0.619, "standard_error": 0.078, "cells": 128, "mean_from_the_stack_with_no_layer": -0.355}, "r2SCAN": {"vacuum_step_hafnia_less_silica_eV": -1.573, "slab_gap_eV": 3.887, "highest_filled_state_shares": {"O": 0.95, "Si": 0.02, "Hf": 0.0, "Pm": 0.02, "Mg": 0.0}, "lowest_empty_state_shares": {"O": 0.4, "Si": 0.0, "Hf": 0.6, "Pm": 0.0, "Mg": 0.0}, "threshold_shift_V": -0.015, "largest_force_left_eV_per_angstrom": 0.098, "dopants": {"Mg": {"effective_coordination_number": 3.52, "oxygen_bond_angstrom": 1.929, "share_of_its_oxygens_on_Si": 0.75, "share_of_its_oxygens_on_Hf": 0.25}, "Pm": {"effective_coordination_number": 5.02, "oxygen_bond_angstrom": 2.351, "share_of_its_oxygens_on_Si": 0.59, "share_of_its_oxygens_on_Hf": 0.44}}, "Si_O_Si_bridges": 40, "oxygens_on_one_Si": 16, "O_O_bonds": 0}, "structure_from_the_learned_potentials": {"cell_angstrom": [10.5, 10.5, 29.0], "elements": "O Si O O Si O O O O O O O Si Si O O Si Si O O Si O O O O O O Si Si O Si Si O Si Si Si O Si O O O Si Si O O O O O Si Si O O Si Si O O O O O O Si O O O O Si O O O O Si O O O O Hf O O Hf O O O O O O O Hf O O O O O O Hf O O O O Hf O O O Hf Hf O O Hf Hf O O O O O O O O Hf O Hf O Hf Hf O Hf O Hf O Hf O Hf Hf O Hf O O Hf O Hf Hf O O Hf O Hf O O O O O O O Pm Mg Pm O O O Pm Pm Pm Pm Mg O", "tags": "1110101000100111000001001001111110110001010111110001001000010100101100101222221122111122212121221122121111222111111212221222212121112121222112111111111111111111111", "positions_angstrom": [[0.142, 7.11, 11.733], [3.426, 9.542, 16.173], [0.331, 1.734, 11.001], [10.174, 3.996, 5.206], [4.976, 0.918, 14.258], [6.128, 1.006, 5.683], [4.868, 4.238, 10.092], [4.032, 7.667, 8.307], [0.287, 7.834, 7.521], [8.171, 8.088, 7.871], [4.734, 10.189, 15.386], [9.475, 1.37, 5.597], [5.433, 10.312, 6.578], [3.326, 4.33, 9.538], [9.815, 8.804, 9.894], [9.207, 0.081, 12.407], [9.619, 8.668, 8.271], [2.504, 10.096, 6.839], [2.319, 4.42, 5.584], [2.261, 8.677, 6.037], [0.765, 8.012, 5.977], [7.268, 7.07, 10.019], [1.303, 0.606, 6.466], [10.314, 9.224, 5.366], [7.039, 4.588, 11.543], [5.412, 8.695, 6.26], [7.575, 3.194, 5.507], [7.687, 6.84, 14.323], [5.197, 10.344, 11.178], [2.661, 5.574, 10.249], [6.558, 7.557, 11.404], [0.196, 0.625, 12.192], [10.243, 4.079, 9.801], [4.936, 7.294, 7.003], [5.474, 4.888, 11.465], [0.889, 3.233, 10.721], [6.409, 2.52, 7.81], [6.594, 1.3, 8.871], [6.242, 6.45, 7.45], [2.315, 3.074, 9.96], [8.523, 5.543, 8.429], [0.609, 8.395, 10.916], [10.264, 0.127, 6.25], [4.907, 0.266, 12.717], [7.575, 7.244, 12.631], [1.003, 9.717, 11.775], [6.499, 9.23, 11.254], [5.561, 1.103, 10.233], [9.132, 2.937, 5.914], [0.816, 5.0, 5.838], [6.099, 10.469, 8.06], [1.942, 8.008, 10.085], [6.217, 2.586, 6.184], [9.75, 4.507, 8.303], [8.725, 7.912, 14.895], [9.269, 3.171, 7.518], [0.504, 5.069, 7.436], [4.152, 6.164, 6.126], [0.719, 6.55, 5.273], [4.089, 9.362, 10.508], [3.755, 4.588, 6.357], [0.817, 4.103, 12.092], [2.544, 9.824, 8.431], [3.454, 4.271, 7.92], [0.832, 1.111, 13.575], [7.463, 6.754, 8.442], [5.237, 6.627, 11.496], [8.015, 1.108, 9.51], [3.888, 0.28, 6.437], [4.923, 3.544, 5.858], [3.209, 8.666, 9.333], [9.679, 10.195, 7.713], [3.683, 0.694, 20.045], [2.762, 2.473, 21.774], [0.036, 2.465, 21.969], [4.166, 7.714, 22.265], [2.794, 0.716, 23.726], [8.046, 0.717, 23.726], [10.486, 4.171, 18.379], [6.259, 6.93, 15.019], [0.03, 5.961, 21.974], [8.04, 4.216, 23.74], [4.543, 4.491, 12.702], [9.194, 4.127, 20.136], [1.621, 7.454, 19.359], [6.512, 0.767, 20.024], [9.413, 4.212, 22.265], [2.79, 4.213, 23.735], [0.355, 0.71, 23.784], [1.099, 2.183, 18.493], [2.753, 5.959, 21.777], [9.52, 6.003, 18.349], [8.003, 5.959, 21.779], [7.85, 5.914, 19.587], [8.012, 2.475, 21.779], [0.036, 9.46, 21.966], [6.633, 4.181, 19.822], [3.944, 5.753, 17.922], [1.504, 2.464, 23.357], [8.042, 7.712, 23.73], [3.989, 7.755, 20.132], [5.601, 7.719, 23.794], [2.014, 6.344, 15.885], [10.145, 0.75, 18.135], [6.367, 1.69, 14.56], [3.936, 2.485, 18.103], [4.166, 4.216, 22.264], [6.754, 2.467, 23.362], [5.282, 9.464, 21.973], [9.028, 9.432, 18.091], [9.106, 0.802, 20.012], [1.567, 4.459, 19.602], [9.166, 7.79, 20.182], [4.031, 4.195, 20.106], [9.066, 2.686, 17.961], [0.351, 7.713, 23.789], [5.326, 4.178, 18.133], [5.606, 0.716, 23.787], [9.418, 7.71, 22.262], [5.599, 4.216, 23.793], [7.651, 9.419, 19.618], [4.172, 0.717, 22.261], [2.79, 7.712, 23.732], [6.75, 5.965, 23.365], [5.287, 2.468, 21.972], [7.788, 2.501, 19.664], [5.279, 5.967, 21.978], [2.733, 9.304, 19.621], [2.76, 9.463, 21.776], [2.974, 5.989, 19.666], [10.366, 7.92, 18.462], [3.765, 1.985, 14.48], [1.502, 9.46, 23.357], [0.973, 9.855, 18.888], [8.012, 9.463, 21.777], [2.686, 2.644, 19.642], [0.348, 4.211, 23.791], [9.423, 0.712, 22.259], [6.752, 9.464, 23.359], [6.378, 9.741, 17.981], [0.631, 7.703, 16.673], [1.498, 5.96, 23.361], [6.757, 7.61, 19.449], [5.252, 0.787, 18.476], [3.472, 7.912, 16.134], [6.867, 5.527, 17.769], [0.904, 4.688, 16.712], [8.272, 5.287, 14.246], [10.212, 0.832, 16.192], [2.108, 10.276, 15.705], [1.457, 7.201, 14.234], [1.6, 2.168, 15.372], [4.374, 3.882, 14.504], [2.433, 5.898, 12.486], [2.726, 4.859, 14.738], [5.487, 4.013, 16.097], [3.709, 9.834, 17.824], [0.063, 9.182, 14.771], [5.752, 7.531, 17.112], [9.109, 5.281, 11.97], [7.505, 3.268, 15.716], [8.318, 10.256, 10.779], [6.505, 2.333, 17.941]]}, "structure_after_r2SCAN": {"cell_angstrom": [10.5, 10.5, 29.0], "elements": "O Si O O Si O O O O O O O Si Si O O Si Si O O Si O O O O O O Si Si O Si Si O Si Si Si O Si O O O Si Si O O O O O Si Si O O Si Si O O O O O O Si O O O O Si O O O O Si O O O O Hf O O Hf O O O O O O O Hf O O O O O O Hf O O O O Hf O O O Hf Hf O O Hf Hf O O O O O O O O Hf O Hf O Hf Hf O Hf O Hf O Hf O Hf Hf O Hf O O Hf O Hf Hf O O Hf O Hf O O O O O O O Pm Mg Pm O O O Pm Pm Pm Pm Mg O", "tags": "1110101000100111000001001001111110110001010111110001001000010100101100101222221122111122212121221122121111222111111212221222212121112121222112111111111111111111111", "positions_angstrom": [[0.125, 6.977, 11.627], [3.502, 9.656, 15.925], [0.37, 1.663, 10.817], [10.174, 3.996, 5.206], [5.034, 1.029, 14.106], [6.128, 1.006, 5.683], [4.902, 4.31, 10.002], [4.032, 7.667, 8.307], [0.287, 7.834, 7.521], [8.171, 8.088, 7.871], [4.844, 10.355, 15.277], [9.475, 1.37, 5.597], [5.433, 10.312, 6.578], [3.339, 4.373, 9.521], [9.803, 8.794, 9.897], [9.217, 0.193, 12.383], [9.619, 8.668, 8.271], [2.504, 10.096, 6.839], [2.319, 4.42, 5.584], [2.261, 8.677, 6.037], [0.765, 8.012, 5.977], [7.29, 7.07, 10.006], [1.303, 0.606, 6.466], [10.314, 9.224, 5.366], [7.002, 4.601, 11.538], [5.412, 8.695, 6.26], [7.575, 3.194, 5.507], [7.876, 6.921, 14.221], [5.195, 10.341, 11.123], [2.674, 5.629, 10.202], [6.599, 7.58, 11.38], [0.218, 0.641, 12.073], [10.218, 4.08, 9.802], [4.936, 7.294, 7.003], [5.455, 4.958, 11.391], [0.869, 3.204, 10.677], [6.409, 2.52, 7.81], [6.594, 1.3, 8.871], [6.242, 6.45, 7.45], [2.331, 3.127, 9.986], [8.523, 5.543, 8.429], [0.578, 8.318, 10.894], [10.264, 0.127, 6.25], [4.888, 0.284, 12.641], [7.694, 7.243, 12.528], [0.912, 9.611, 11.842], [6.514, 9.247, 11.233], [5.546, 1.116, 10.201], [9.132, 2.937, 5.914], [0.816, 5.0, 5.838], [6.099, 10.469, 8.06], [1.92, 8.02, 10.066], [6.217, 2.586, 6.184], [9.75, 4.507, 8.303], [9.03, 7.912, 14.67], [9.269, 3.171, 7.518], [0.504, 5.069, 7.436], [4.152, 6.164, 6.126], [0.719, 6.55, 5.273], [4.094, 9.349, 10.479], [3.755, 4.588, 6.357], [0.72, 4.038, 12.074], [2.544, 9.824, 8.431], [3.454, 4.271, 7.92], [0.956, 1.204, 13.358], [7.463, 6.754, 8.442], [5.27, 6.68, 11.475], [8.015, 1.121, 9.509], [3.888, 0.28, 6.437], [4.923, 3.544, 5.858], [3.198, 8.655, 9.322], [9.679, 10.195, 7.713], [3.672, 0.875, 19.702], [2.74, 2.648, 21.414], [0.014, 2.64, 21.609], [4.144, 7.889, 21.904], [2.772, 0.891, 23.365], [8.024, 0.892, 23.365], [10.466, 4.334, 18.022], [6.474, 7.164, 14.921], [0.008, 6.136, 21.613], [8.018, 4.39, 23.38], [4.422, 4.557, 12.541], [9.179, 4.291, 19.776], [1.567, 7.628, 19.083], [6.498, 0.938, 19.676], [9.391, 4.386, 21.904], [2.768, 4.388, 23.375], [0.333, 0.885, 23.424], [1.104, 2.35, 18.085], [2.731, 6.134, 21.417], [9.5, 6.181, 18.004], [7.981, 6.134, 21.419], [7.841, 6.087, 19.246], [7.991, 2.65, 21.419], [0.015, 9.634, 21.605], [6.62, 4.328, 19.492], [3.873, 5.919, 17.543], [1.482, 2.639, 22.996], [8.021, 7.887, 23.37], [3.963, 7.905, 19.772], [5.579, 7.894, 23.434], [2.129, 6.464, 15.65], [10.143, 0.901, 17.776], [6.427, 1.81, 14.314], [3.915, 2.646, 17.735], [4.144, 4.39, 21.904], [6.733, 2.642, 23.001], [5.26, 9.639, 21.612], [9.017, 9.595, 17.731], [9.1, 0.985, 19.66], [1.54, 4.609, 19.256], [9.16, 7.974, 19.828], [4.008, 4.371, 19.739], [9.041, 2.853, 17.554], [0.329, 7.888, 23.429], [5.309, 4.352, 17.806], [5.584, 0.89, 23.427], [9.396, 7.885, 21.901], [5.577, 4.39, 23.433], [7.654, 9.587, 19.267], [4.15, 0.892, 21.9], [2.769, 7.887, 23.372], [6.728, 6.14, 23.004], [5.265, 2.643, 21.611], [7.775, 2.667, 19.308], [5.257, 6.142, 21.618], [2.692, 9.461, 19.304], [2.738, 9.638, 21.416], [2.918, 6.156, 19.314], [10.356, 8.083, 18.092], [3.81, 2.069, 14.346], [1.481, 9.635, 22.996], [0.954, 10.028, 18.552], [7.99, 9.638, 21.417], [2.673, 2.808, 19.269], [0.327, 4.386, 23.43], [9.401, 0.887, 21.899], [6.731, 9.639, 22.998], [6.361, 9.872, 17.666], [0.792, 7.885, 16.388], [1.477, 6.134, 23.0], [6.745, 7.787, 19.153], [5.248, 0.936, 18.13], [3.611, 8.041, 15.856], [6.802, 5.745, 17.504], [0.891, 4.922, 16.433], [8.348, 5.312, 14.146], [10.298, 0.91, 15.856], [2.197, 10.372, 15.413], [1.672, 7.334, 13.97], [1.674, 2.194, 15.147], [4.366, 3.955, 14.326], [2.313, 5.769, 12.397], [2.681, 4.856, 14.571], [5.543, 4.203, 15.808], [3.703, 9.953, 17.565], [0.271, 9.252, 14.477], [5.73, 7.691, 16.908], [9.072, 5.255, 11.883], [7.515, 3.349, 15.474], [8.297, 10.286, 10.792], [6.493, 2.498, 17.602]]}, "notes_on_the_results": {"known_limit": "Where our DFT code holds a lanthanide's 4f shell in the core, it uses pslibrary's PAW files with an added f projector. That projector was set by agreement with VASP, so a repeat in VASP isn't wholly independent. "}, "run_times": ["melt and quench of 2 cells with the learned potential PET-MAD, 64 runs (163 atoms): 2,687 to 6,973 s each on 4 vCPUs (AMD EPYC, Intel Xeon).", "r²SCAN relaxation in our DFT code, 128 runs (163 atoms): 160 to 1,145 s each on 16 vCPUs (AMD EPYC, Intel Xeon).", "HSE06 single point in our DFT code, 4 runs (163 atoms): 549 to 961 s each on 16 vCPUs (AMD EPYC, Intel Xeon)."]}